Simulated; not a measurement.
{"formula": "NdGaO3", "space_group": "Pnma", "property": "relaxed structure and ground state", "method": {"name": "r²SCAN+D3", "program": "our DFT code", "in_general": "The crystal is relaxed with density functional theory in our DFT code, a plane-wave PAW code, using r²SCAN+D3, with spin. That is r²SCAN, a meta-GGA functional, with the D3(BJ) correction for dispersion forces. DFT starts from a learned potential's guess (PET-MAD or PET-OMat) where that lies near the starting structure, and from the starting structure too where the guess goes far. A few collinear magnetic orders are tried wherever a moment survives, and the relaxation keeps the starting symmetry unless such an order lowers it. All this is at 0 K, for perfectly ordered crystals, without zero-point energy, spin–orbit coupling or a Hubbard U. D3 adds an attraction between pairs of atoms, whose strength goes by their elements and their numbers of neighbours. It is used with Becke–Johnson damping and without its three-body term. D4 has one, but its pair terms differ too, since they depend on charges and have other fitted numbers. In the binding between layers, chains or molecules, that difference outweighed the triples in about half of 38 crystals that we compared. For some elements the pairs' strength can change abruptly with the number of neighbours, which put steps of up to 75 meV per atom in the energies of their measured crystals as we scaled the cells. Such steps turned up with Cr, Mn, Fe, Co, Ni, Ge, Mo, Tc, Ru, Pd, In, Sn, W, Re, Tl and Pb, though seldom with some of them.", "caveats": ["Holding 4f in the core leaves false steps in formation energy. Beyond La's own error against measurement, our sesquioxides in plain r²SCAN are bound too weakly by 0.4 eV for each Pr, 0.25 for Nd and 0.1 for Sm, and too strongly by up to 0.1 for Tb to Er and 0.2 for Tm.", "The steps are smaller in alloys. The energy above competing phases mostly cancels these steps. A frozen 4f shell overstates the lanthanides' contraction. In our r²SCAN tests against measured cells, insulators' volumes were typically 2% too large with Pr or Nd and 1 to 2% too small with Dy to Tm, against 0.5% too large with Y, La or Lu.", "Our PAW files hold the 4f electrons of Nd in the core, as those of a trivalent ion, so its 4f moments and levels are left out unless a method treats that shell by name."]}, "notes": ["Nd is calculated as trivalent, with its 4f electrons held in the core, so their moment and levels are left out. Its PAW file is pslibrary's, regenerated by Quantum ESPRESSO 7.5's atomic code with an added f projector that was set by agreement with VASP.", "Holding 4f in the core leaves false steps in formation energy. Beyond La's own error against measurement, our sesquioxides in plain r²SCAN are bound too weakly by 0.4 eV for each Pr, 0.25 for Nd and 0.1 for Sm, and too strongly by up to 0.1 for Tb to Er and 0.2 for Tm. Gd's and Lu's, with 4f in the valence, are 0.15 and 0.2 too weak on that scale. The steps are smaller in alloys. The energy above competing phases mostly cancels these steps. A frozen 4f shell overstates the lanthanides' contraction. In our r²SCAN tests against measured cells, insulators' volumes were typically 2% too large with Pr or Nd and 1 to 2% too small with Dy to Tm, against 0.5% too large with Y, La or Lu."], "structure": {"cell": {"a": 5.494, "b": 7.699, "c": 5.422}, "sites": [["Nd", "4c", 0.0433, 0.25, 0.4897], ["Ga", "4a", 0, 0, 0], ["O", "4c", 0.4832, 0.25, 0.5796], ["O", "8d", 0.2124, 0.5427, 0.7131]], "relaxed_in": "r²SCAN+D3", "starting_structure": "a measured one from the Crystallography Open Database", "before_relaxation": {"space_group": "Pnma", "cell": {"a": 5.495, "b": 7.687, "c": 5.418}, "sites": [["Nd", "4c", 0.0427, 0.25, 0.4909], ["Ga", "4a", 0, 0, 0], ["O", "4c", 0.4819, 0.25, 0.5803], ["O", "8d", 0.2092, 0.5426, 0.7098]]}}, "values": {"volume_Å3_per_atom": 11.47, "density_g_per_cm3": 7.59, "formation_energy_eV_per_atom": -2.982, "band_gap_eV": 4.68, "least_direct_gap_eV": 4.78, "magnetic_order_without_4f_moments": "none"}, "measured": ["Measured at an unlisted temperature: a = 5.495 Å, b = 7.687 Å and c = 5.418 Å (Vasylechko et al., Journal of Alloys and Compounds 297, 46, 2000; COD 1522094). The relaxed volume is 0.2% larger. In the measured cell, the relaxed fractional coordinates put every atom within 0.03 Å of its measured place."], "notes_on_the_results": {"notes": ["Relaxed NdGaO₃: space group Pnma, 20 atoms in the primitive cell, 11.47 Å³ per atom, 7.59 g/cm³", "Neighbours: Nd has 8 O at 2.36 to 2.72 Å [2 more O at 3.10 to 3.12 Å]. Ga has 6 O (4 at 1.97 and 2 at 1.98 Å) [GaO₆ octahedron]. O1 has 2 Ga at 1.97 Å (154° apart) and 2 Nd at 2.36 and 2.47 Å. O2 has 2 Ga at 1.97 and 1.98 Å (154° apart) and 3 Nd (1 at 2.39, 1 at 2.57 and 1 at 2.72 Å). The shortest Nd–Ga distance is 3.16 Å, Nd–Nd 3.78 Å and Ga–Ga 3.85 Å.", "Formation energy: −2.982 eV per atom, from double hcp Nd (space group P6_3/mmc), α-Ga (space group Cmce) and O₂ molecules.", "Magnetism: no moments survive from a start with parallel spins. Nd's 4f moment is left out, since its 4f electrons are held in the core.", "Band gap (r²SCAN+D3): 4.68 eV, indirect, from the zone-boundary point k = (0.5, 0, 0.5) to Γ. The least direct gap is 4.78 eV, at Γ. Here k is in the reciprocal axes of the conventional cell."]}, "run_times": {"this_calculation": ["The learned potential PET-OMat, first guess at the structure, which DFT may not use (20 atoms): 8 s on 4 vCPUs (AMD EPYC).", "Our DFT code, r²SCAN+D3 single point, 2 runs (20 atoms): 10 s (36 k-points, spin-polarised) and 14 s (200 k-points) on 4 vCPUs (AMD EPYC).", "Our DFT code, r²SCAN+D3 relaxation (20 atoms, 36 k-points, 5 steps): 19 s on 4 vCPUs (AMD EPYC).", "Our DFT code, r²SCAN+D3 single point with band energies (20 atoms, 36 k-points, bands at 73 k-points): 19 s on 16 vCPUs (Intel Xeon).", "Our DFT code, r²SCAN+D3 single point with band energies (20 atoms, 36 k-points, bands at 15 k-points): 7 s on 4 vCPUs (AMD EPYC).", "s-dftd3, D3 dispersion energies at several volumes (20 atoms): 1 s on 4 vCPUs (Intel Xeon).", "Together these used 9.0 vCPU-minutes."]}}